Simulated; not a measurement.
{"film": "amorphous InGaZnO₄ of low density (5.24 g/cm³)", "defect": "two H in an oxygen vacancy", "method": "Plane-wave PAW DFT in VASP 6.6.1, with the potentials In_d, Ga_d_GW, Zn, O and H, at 450 eV, in a periodic amorphous cell of about 72 metal atoms, made self-consistent at the one k-point (¼, ¼, ¼). Each run begins with a rough one in PBEsol, which in a charged cell gives a BRMIX warning, as it starts from neutral atoms. Every run is a single point at a structure that r²SCAN relaxed in our DFT code, in a cell that a learned potential had quenched. A defect's structure is a minimum from a search about one site. It needn't be the lowest there, nor its charge the stable one. The cell has one defect for about 100 O, and a uniform background cancels any charge. Its O are matched to the perfect film's by the least movement, which also names any vacant site, and a distance from the defect is from the nearest of that site and its H. r²SCAN and LAK are meta-GGAs, and HSE06 is a screened hybrid. A quadrupole coupling, as NMR sees it, is C_Q = eQV_zz/h, where V_zz is the largest principal value in size of the electric field gradient at the nucleus, with the atoms at rest and no spin. η is that tensor's asymmetry, from 0 to 1, and near 1 the sign of C_Q means little. Q is 2.85783 for ²H, −25.58 for ¹⁷O, 772 for ¹¹⁵In, 107 for ⁷¹Ga and 122 for ⁶⁷Zn, in mb (Pyykkö, Mol. Phys. 116, 1328, 2018), the last good to 8%. The cores are frozen, so their polarisation is left out. The atoms described are any H, any hydroxyl's O, the nearest metal to any H on metal and, where electrons are trapped, the nearby metal or pair of metals whose spheres gain most s electrons in r²SCAN. Beside an H, those must also match the metals that hold the electrons in our DFT code. If that leaves no O or no metal, the most changed one is added, which is that within 4 Å whose 1s level the defect moves most, up or down. In, Ga and Zn count as bonded to O within 2.65, 2.35 and 2.5 Å, and to H within 2.45, 2.2 and 2.25, and H to O within 1.3.", "film's_making": "The film is modelled by 8 cubic, periodic and stoichiometric cells of 168 atoms, with no surface and no hydrogen of their own. A learned potential cooled each from a melt, at 10 K/ps from 1,900 to 700 K, in a swollen box that it then released, which left it less dense, with wider voids. r²SCAN relaxed the cells to zero pressure, though a cube keeps a shear stress of about 1 GPa, and aged them: it put a vacancy (neutral, and +2) or a proton at each O, or a hydride beside each metal atom, relaxed, undid that and relaxed again, and kept any form that was over 0.04 eV lower with no O–O or metal–metal bond. A wider search can still find lower ones. A sputtered or ALD film isn't made so, and its structure may differ.", "known_errors": "Against PySCF's r²SCAN with all electrons in 11 small molecules, the gradients at In, Ga and Zn were on average 10 to 12% too small with the usual potentials, and 2 to 4% with semicore ones, which free the next s and p shells. With either they were about 4% too small at O, and 3% too large at H. In four cells of amorphous InGaZnO₄, semicore potentials raised In's by 10%, Ga's by 9% and Zn's by 4%. No value here is corrected for that. In five defects' cells with the usual potentials, a cutoff of 600 eV or four k-points moved an element's in r²SCAN by under 1% on average. No larger cell was tried, and no second code has repeated a film.", "lab_check": "Against seven measured couplings of Zn, Ga and O in crystalline oxides and hydroxides, r²SCAN's median miss was 20%, which misses our bar of 15%, LAK's 20% and HSE06's 18%. r²SCAN's were 20 to 26% too small at three Ga, 43% at the one Zn, and up to 17% too large at three O. With semicore potentials, which we tried afterwards, its median miss was 18%. We found none at In or H, or in a film.", "series": "Quadrupole couplings: pairs of H in oxygen vacancies in amorphous InGaZnO₄ of low density (5.24 g/cm³)", "cell": {"name": "cell 3, site 140", "atoms_with_no_defect": "In24 Ga24 Zn24 O96", "side_Å": 13.47, "film's_density_g/cm³": 5.24}, "charge": "+2", "hydrogen_is": "one H on metal and a hydroxyl", "metals_about_the_vacant_site_in_the_perfect_film": "Ga2Zn", "atoms_within_4_Å_of_the_defect_or_described_below,_by_their_numbers_in_this_cell,_xyz_in_Å": "the vacant site: 0.21 -0.46 0.06; H 167: 0.00 0.00 0.00; H 168: -0.58 3.63 0.62; O 132: -0.35 3.93 1.51; Ga 34: -0.81 0.22 1.35; Zn 70: 1.90 0.63 -0.31; Zn 53: -2.01 3.32 2.50; Zn 57: 1.28 2.76 1.94; O 158: 2.52 -0.61 1.11; In 12: 0.07 6.02 1.23; O 93: 1.71 2.42 0.14; Ga 46: 1.92 -2.38 0.84; O 140: -2.12 1.49 1.39; O 133: -1.48 -1.34 2.08; O 137: -3.33 3.88 1.22; O 117: 0.44 0.97 2.66; O 97: -1.75 6.22 0.15; O 159: 1.79 -2.79 -0.88; O 105: 2.31 0.01 -2.06; Zn 49: 1.59 -1.65 -2.46; Ga 43: -3.62 2.21 0.59; O 101: 2.39 5.28 0.90; O 144: 0.97 -2.95 2.29; In 3: 2.61 4.09 -0.78; O 109: 1.26 4.89 -2.19; Zn 51: 2.17 -0.03 3.06; In 5: -3.78 5.77 0.40; O 161: -1.55 2.71 4.24; O 138: 2.22 3.60 3.31; O 91: 0.71 -6.16 -0.27", "nuclei": [{"nucleus": "²H of atom 167", "is": "an H on metal", "neighbours_(and_how_many_O_each_metal_has)": "Ga at 1.59 Å (3 O), Zn at 2.03 Å (3 O); nearest O at 2.82 and 2.86 Å", "C_Q_MHz": {"r²SCAN": 0.072, "LAK": 0.075, "HSE06": 0.073}, "η": {"r²SCAN": 0.16, "LAK": 0.16, "HSE06": 0.17}}, {"nucleus": "²H of atom 168", "is": "a hydroxyl's H", "neighbours_(and_how_many_O_each_metal_has)": "nearest O at 0.969 and 2.64 Å; its O has Zn at 2.03 Å (4 O), Zn at 2.05 Å (4 O), In at 2.15 Å (5 O)", "C_Q_MHz": {"r²SCAN": 0.292, "LAK": 0.292, "HSE06": 0.294}, "η": {"r²SCAN": 0.04, "LAK": 0.04, "HSE06": 0.04}}, {"nucleus": "¹⁷O of atom 132", "is": "a hydroxyl's O", "neighbours_(and_how_many_O_each_metal_has)": "Zn at 2.03 Å (4 O), Zn at 2.05 Å (4 O), In at 2.15 Å (5 O); H at 0.969 Å", "from_the_defect_Å": 0.97, "in_the_perfect_film": "Zn at 1.87 Å (4 O), Zn at 1.89 Å (4 O), In at 2.00 Å (5 O)", "moved_from_there_Å": 0.14, "in_the_perfect_film_in_r²SCAN": {"C_Q_MHz": 5.13, "η": 0.64}, "C_Q_MHz": {"r²SCAN": -6.27, "LAK": -6.64, "HSE06": -6.19}, "η": {"r²SCAN": 0.48, "LAK": 0.44, "HSE06": 0.51}}, {"nucleus": "⁷¹Ga of atom 34", "is": "the nearest metal to an H on metal", "neighbours": "O at 1.83, 1.84 and 1.95 Å; H at 1.59 Å; nearest metal Ga at 3.04 Å", "from_the_defect_Å": 1.59, "in_the_perfect_film": "O at 1.82, 1.82, 1.85 and 1.95 Å; nearest metal Ga at 3.03 Å", "moved_from_there_Å": 0.08, "in_the_perfect_film_in_r²SCAN": {"C_Q_MHz": -18.3, "η": 0.99}, "C_Q_MHz": {"r²SCAN": 19.8, "LAK": 19.8, "HSE06": 20.5}, "η": {"r²SCAN": 0.73, "LAK": 0.72, "HSE06": 0.71}}], "other_atoms_within_4_Å": {"columns": "the atom (and its neighbours), its distance from the defect in Å, C_Q in MHz in the perfect film in r²SCAN, the same here in r²SCAN, LAK and HSE06, and η here in r²SCAN", "rows": ["Zn 70 (3 O and 1 H, was 4 O) 2.02 25.7 39.8 40.5 40.5 0.48", "Zn 53 (4 O) 2.38 29.7 -29.5 -29.7 -31.0 0.52", "Zn 57 (4 O) 2.45 29.7 -31.6 -31.9 -33.2 0.25", "O 158 (InGaZn2) 2.54 1.56 1.11 1.03 1.12 0.60", "In 12 (5 O) 2.55 357 273 270 288 0.36", "O 93 (InZn2) 2.64 3.57 4.01 3.59 4.20 0.46", "Ga 46 (4 O) 2.68 19.3 30.7 30.9 31.9 0.89", "O 140 (Ga2Zn) 2.75 -5.70 -5.00 -4.59 -5.26 0.83", "O 133 (InGa2) 2.78 4.69 5.05 4.65 5.25 0.39", "O 137 (InGaZn) 2.82 5.55 5.66 5.23 5.84 0.15", "O 117 (Ga2Zn2) 2.86 2.23 1.81 1.70 1.92 0.89", "O 97 (In2Zn) 2.87 -3.58 -3.97 -3.63 -4.27 0.37", "O 159 (GaZn2) 2.96 -3.62 -4.58 -4.32 -4.73 0.96", "O 105 (InZn2) 3.02 4.42 4.70 4.17 4.96 0.24", "Zn 49 (4 O) 3.10 42.4 38.5 39.1 39.4 0.62", "Ga 43 (4 O) 3.36 19.2 18.5 18.4 19.2 0.95", "O 101 (In3Zn) 3.42 2.66 2.28 2.15 2.46 0.43", "O 144 (InGa2) 3.43 6.12 5.63 5.21 5.85 0.42", "In 3 (5 O) 3.52 213 162 160 170 0.81", "O 109 (In3) 3.59 5.79 5.71 5.07 6.06 0.16", "Zn 51 (4 O) 3.61 13.3 16.4 16.4 16.8 0.75", "In 5 (6 O) 3.85 224 218 214 229 0.61", "O 161 (Ga2Zn) 3.86 5.18 5.23 4.86 5.42 0.20", "O 138 (In2Zn) 3.89 3.99 3.75 3.42 3.95 0.20", "O 91 (In2Zn) 4.00 -3.18 -2.93 -2.73 -3.12 0.86"]}, "run_times": ["r²SCAN ground state, with core levels and field gradients, in VASP, 2 runs (168 to 169 atoms): 874 to 925 s each on 16 vCPUs (AMD EPYC, Intel Xeon).", "LAK ground state, with core levels and field gradients, in VASP (169 atoms): 837 s on 16 vCPUs (AMD EPYC).", "HSE06 ground state, with core levels and field gradients, in VASP (169 atoms): 2,755 s on 16 vCPUs (AMD EPYC)."]}